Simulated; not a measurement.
{"formula": "MgPt5Bi", "space_group": "P4/mmm", "property": "Bader charges", "method": {"name": "r²SCAN, with Bader's analysis of the density", "program": "our DFT code", "known_error": "In our tests on over 100 crystals, our DFT code's and VASP's mean charges of an element differed by 0.01 e in the median, and by about 0.3 e at most, in perchlorates, where our DFT code's match a calculation with all the electrons."}, "notes": ["A Bader charge is not an oxidation state: in a salt it's usually smaller, and in an alloy it also counts how the atoms share the space.", "Our own script averages the atoms' charges, and gives any maximum of the density on a bond between two like atoms of a non-metal or metalloid to those atoms.", "Electrons between the atoms, as in an electride, count as an atom's unless the density has a maximum there.", "The values leave out spin–orbit coupling."], "structure": {"cell": {"a": 3.946, "c": 7.908}, "sites": [["Mg", "1a", 0, 0, 0], ["Pt", "1c", 0.5, 0.5, 0], ["Pt", "4i", 0, 0.5, 0.2468], ["Bi", "1d", 0.5, 0.5, 0.5]], "relaxed_in": "r²SCAN", "starting_structure": "a calculated one from the Alexandria database"}, "values": {"mean_charges_e": {"Mg": 1.67, "Pt": -0.49, "Bi": 0.79}, "mean_basin_volumes_Å3": {"Mg": 4.9, "Pt": 19.6, "Bi": 20.5}}, "ground_state": {"method": "r²SCAN", "program": "our DFT code", "energy_above_hull_meV_per_atom": 44, "magnetic_order": "none"}, "run_times": {"this_property": ["Our DFT code, r²SCAN single point with Bader charges (7 atoms, 810 k-points): 24 s on 4 vCPUs (AMD EPYC)."]}}